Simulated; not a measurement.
{"formula": "Ca6Ag2Au", "space_group": "Immm", "property": "relaxed structure and formation energy", "method": {"name": "r²SCAN", "program": "dft", "known_error": "On alloys and other crystals with few anions or none in our tests, it missed measured formation enthalpies by 0.05 eV per atom and volumes by 1.5% on average. Its competing phases and elements may have used any of our builds. Put on one zero, their energies agreed within 0.13 meV per atom in nine of ten, but about one magnetic run in fifty ended in another state."}, "notes": ["A learned potential took the relaxation's first steps, and DFT finished it. No distortion of lower symmetry was looked for, except any that an order of spins or orbitals brings, so the crystal may be unstable against one.", "The values with spin–orbit coupling rest on a further run, with no atom moved. All the others leave it out.", "The hull is built from a list of measured and predicted phases of these elements, in the same method. Most of those were relaxed by a learned potential and then loosely by DFT, which in a few left the potential's cell as it was.", "In our tests the cohesive energies of 22 transition metals missed by 0.4 eV per atom on average, and a compound carries its elements' errors in proportion.", "The states at the Fermi level are averaged over about 0.1 eV.", "A label such as Ca1 counts that element's sites, in the structure's order.", "The formation energy is relative to fcc Ca, fcc Ag and fcc Au.", "Our list of phases has no other structure of this formula, so none was compared."], "values": {"formation_energy_eV_per_atom": -0.301, "energy_above_hull_meV_per_atom": 74, "cohesive_energy_eV_per_atom": 2.71, "band_gap_eV": 0.0, "states_at_fermi_level_per_eV_per_atom": 0.81, "unenhanced_sommerfeld_coefficient_mJ_per_K2_per_mol_of_atoms": 1.9, "density_g_per_cm3": 3.98, "volume_Å3_per_atom": 30.24, "magnetic_order": "none", "formation_energy_with_spin_orbit_eV_per_atom": -0.305, "band_gap_with_spin_orbit_eV": 0.0, "states_at_fermi_level_with_spin_orbit_per_eV_per_atom": 0.77, "dimensions_of_bonding": 3, "is_polar": false, "nearest_neighbours_Å": {"Ag–Ag": 2.74, "Ca–Ag": 3.0, "Ca–Au": 3.19}, "neighbours": {"Ca1": "2 Ag at 3.13 and 3.45 Å, 2 Au at 3.29 and 3.32 Å and 9 Ca at 3.62 to 3.89 Å", "Ca2": "3 Ag (1 at 3.00 and 2 at 3.11 Å), 1 Au at 3.41 Å and 10 Ca at 3.56 to 4.08 Å", "Ca3": "1 Au at 3.19 Å, 3 Ag (1 at 3.21 and 2 at 3.22 Å) and 9 Ca at 3.55 to 4.00 Å", "Ag1": "1 Ag at 3.07 Å, 8 Ca (4 at 3.11, 2 at 3.13 and 2 at 3.21 Å) and 1 Au at 3.59 Å", "Ag2": "1 Ag at 2.74 Å and 8 Ca (2 at 3.00, 4 at 3.22 and 2 at 3.45 Å)", "Au1": "8 Ca (4 at 3.32 and 4 at 3.41 Å)", "Au2": "8 Ca (4 at 3.19 and 4 at 3.29 Å) and 2 Ag at 3.59 Å"}, "lowest_mixture_of_other_formulas": [{"formula": "Ca5Ag3", "space_group": "I4/mcm", "share_of_atoms": 0.556, "formation_energy_eV_per_atom": -0.257, "structure_is_from": "the Materials Project"}, {"formula": "Ca5Au2", "space_group": "C2/c", "share_of_atoms": 0.389, "formation_energy_eV_per_atom": -0.573, "structure_is_from": "the Materials Project"}, {"formula": "Ca3Ag", "space_group": "Pnma", "share_of_atoms": 0.056, "formation_energy_eV_per_atom": -0.178, "structure_is_by_analogy": true}], "energy_above_that_mixture_meV_per_atom": 74}, "structure": {"cell": {"a": 9.904, "b": 10.258, "c": 10.716}, "sites": [["Ca", "8l", 0, 0.3109, 0.2483], ["Ca", "8m", 0.2058, 0, 0.1662], ["Ca", "8n", 0.2673, 0.3271, 0], ["Ag", "4g", 0, 0.1498, 0], ["Ag", "4i", 0, 0, 0.372], ["Au", "2b", 0, 0.5, 0.5], ["Au", "2d", 0.5, 0, 0.5]], "relaxed_in": "r²SCAN", "before_relaxation": {"source": "a calculated one from the Alexandria database", "space_group": "Immm", "cell": {"a": 9.991, "b": 10.211, "c": 10.773}, "sites": [["Ca", "8l", 0, 0.31, 0.2486], ["Ca", "8m", 0.2064, 0, 0.1668], ["Ca", "8n", 0.2684, 0.3256, 0], ["Ag", "4g", 0, 0.1517, 0], ["Ag", "4i", 0, 0, 0.3706], ["Au", "2b", 0, 0.5, 0.5], ["Au", "2d", 0.5, 0, 0.5]]}}, "notes_on_the_results": {"notes": ["Weak moments appear on a coarse mesh of k-points, but the finest leaves only a net 0.30 μB in its cell of 18 atoms, which counts as a trace."]}, "run_times": {"relaxation_and_ground_state": ["The learned potential PET-MAD, first guess at the structure, which DFT may not use (18 atoms): 11 s on 4 vCPUs (AMD EPYC).", "r²SCAN single point, 2 runs (18 atoms): 35 s (72 k-points, light settings) and 1.9 min (3×3×3 k-mesh, spin-polarised) on 4 vCPUs (Intel Xeon).", "r²SCAN single point, 3 runs (18 atoms, spin-polarised): from 9 s (72 k-points, light settings) to 76 s (192 k-points) on 16 vCPUs, summing to 1.9 min.", "r²SCAN relaxation (18 atoms, 72 k-points, spin-polarised, 5 steps): 45 s on 16 vCPUs (Intel Xeon).", "r²SCAN single point with band energies (18 atoms, 96 k-points, bands at 90 k-points): 15 s on 16 vCPUs (AMD EPYC).", "r²SCAN single point with density of states (18 atoms, 32 k-points, 256-point k-mesh for the density of states): 28 s on 16 vCPUs (Intel Xeon).", "r²SCAN+SOC single point with density of states (18 atoms, 32 k-points, 256-point k-mesh for the density of states): 2.0 min on 16 vCPUs (Intel Xeon).", "Together these used 96 vCPU-minutes."]}}